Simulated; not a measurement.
{"formula": "KIrBeH6", "space_group": "P312", "property": "relaxed structure and formation energy", "method": {"name": "r²SCAN", "program": "dft", "known_error": "On compounds other than oxides and halides in our tests, it missed measured formation enthalpies by 0.06 eV per atom and volumes by 1.6% on average. Its competing phases and elements may have used any of our builds. Put on one zero, their energies agreed within 0.13 meV per atom in nine of ten, but about one magnetic run in fifty ended in another state."}, "notes": ["A learned potential took the relaxation's first steps, and DFT finished it. No distortion of lower symmetry was looked for, except any that an order of spins or orbitals brings, so the crystal may be unstable against one.", "The values with spin–orbit coupling rest on a further run, with no atom moved. All the others leave it out.", "The hull is built from a list of measured and predicted phases of these elements, in the same method. Most of those were relaxed by a learned potential and then loosely by DFT, which in a few left the potential's cell as it was.", "In our tests the cohesive energies of 22 transition metals missed by 0.4 eV per atom on average, and a compound carries its elements' errors in proportion.", "The formation energy leaves out zero-point energy, which matters with so much hydrogen.", "The formation energy is relative to bcc K, fcc Ir, hcp Be and H₂ molecules.", "Our list of phases has no other structure of this formula, so none was compared.", "The gap in r²SCAN is typically 20 to 30% too narrow, by our tests.", "With spin–orbit coupling a gap in r²SCAN is usually too narrow, so it needn't be nearer the real one than the gap without."], "values": {"formation_energy_eV_per_atom": -0.288, "energy_above_hull_meV_per_atom": 40, "cohesive_energy_eV_per_atom": 3.15, "band_gap_eV": 2.75, "gap_is_direct": false, "least_direct_gap_eV": 3.23, "density_g_per_cm3": 4.33, "volume_Å3_per_atom": 10.5, "magnetic_order": "none", "formation_energy_with_spin_orbit_eV_per_atom": -0.286, "band_gap_with_spin_orbit_eV": 2.57, "least_direct_gap_with_spin_orbit_eV": 2.85, "dimensions_of_bonding": 3, "is_polar": false, "nearest_neighbours_Å": {"Ir–H": 1.66, "Be–H": 1.74, "K–H": 2.49}, "neighbours": {"K": "6 H at 2.49 Å", "Ir": "6 H at 1.66 Å [IrH₆ octahedron]", "Be": "6 H at 1.74 Å [BeH₆ octahedron, angles 83 to 93°]", "H": "1 Ir at 1.66 Å, 1 Be at 1.74 Å and 1 K at 2.49 Å"}, "shortest_distances_of_other_pairs_Å": {"Ir–Be": 2.49, "K–Ir": 3.84, "K–Be": 3.84}, "lowest_mixture_of_other_formulas": [{"formula": "K2IrH7", "space_group": "Imm2", "share_of_atoms": 0.556, "formation_energy_eV_per_atom": -0.407, "structure_is_from": "our own calculations"}, {"formula": "H2", "share_of_atoms": 0.278}, {"formula": "IrBe2", "space_group": "Cmcm", "share_of_atoms": 0.167, "formation_energy_eV_per_atom": -0.612, "structure_is_from": "OQMD"}], "energy_above_that_mixture_meV_per_atom": 40}, "structure": {"cell": {"a": 4.317, "c": 5.855}, "sites": [["K", "1a", 0, 0, 0], ["Ir", "1d", "1/3", "2/3", 0.5], ["Be", "1f", "2/3", "1/3", 0.5], ["H", "6l", 0.0144, 0.3562, 0.3383]], "relaxed_in": "r²SCAN", "before_relaxation": {"source": "a calculated one from the Alexandria database", "space_group": "P312", "cell": {"a": 4.327, "c": 5.873}, "sites": [["K", "1a", 0, 0, 0], ["Ir", "1d", "1/3", "2/3", 0.5], ["Be", "1f", "2/3", "1/3", 0.5], ["H", "6l", 0.0109, 0.3538, 0.3378]]}}, "notes_on_the_results": {"notes": ["Through its 6 H, Ir shares edges with 3 Be. Through its 6 H, Be shares edges with 3 Ir. That count leaves out K.", "No moments survive from a start with parallel spins.", "The band gap is indirect, from a point near k = (0, 0, 0.32) to a point near k = (0.33, 0.33, 0.42). The least direct gap lies at a point near k = (0.33, 0.33, 0.4). Here k is in the reciprocal axes of the conventional cell."]}, "run_times": {"relaxation_and_ground_state": ["The learned potential PET-MAD, first guess at the structure, which DFT may not use (9 atoms): 14 s on 4 vCPUs (AMD EPYC).", "r²SCAN single point, 3 runs (9 atoms): from 6 s (81 k-points) to 13 s (108 k-points, spin-polarised) on 4 vCPUs (Intel Xeon), summing to 31 s.", "r²SCAN relaxation (9 atoms, 108 k-points, 6 steps): 12 s on 4 vCPUs (Intel Xeon).", "r²SCAN single point with band energies, 3 runs (9 atoms, 108 k-points): from 9 s (bands at 30 k-points) to 11 s (bands at 93 k-points) on 4 vCPUs (Intel Xeon), summing to 30 s.", "r²SCAN+SOC single point with band energies (9 atoms, 81 k-points, bands at 12 k-points): 14 s on 4 vCPUs (Intel Xeon).", "r²SCAN+SOC single point with band energies (9 atoms, 81 k-points, with a search for the band edges over many further k-points): 6 s on 16 vCPUs (Intel Xeon).", "Together these used 8.3 vCPU-minutes."]}}